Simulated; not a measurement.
{"material": "amorphous Si₃₈As₂₉Se₃₃", "family": "infrared chalcogenide glasses", "design": {"base": "As", "second": "Se", "second_percent": 33, "third": "Si", "third_percent": 38, "fourth": null, "fourth_percent": 0}, "nominal_atomic_percent": {"As": 29.0, "Se": 33.0, "Si": 38.0}, "method": "One cell of this glass, which learned potentials quenched from the melt and DFT then relaxed. One cell's values scatter about the glass's. The melts were cooled under a load, which was chosen to bring six trial glasses near their measured densities. So fast a quench leaves more disorder than a real glass has, and the composition may really crystallise or unmix. VASP then calculated the cells in r²SCAN+rVV10 at one k-point, without spin. A learned potential proposes how the ions follow a strain or a field, and directions in which it slides are pinned. That can leave one cell's modulus a fifth too high. The moduli are Voigt's averages, an upper bound. Neighbours are counted within 0.4 Å of the sum of their covalent radii but not across four-membered rings, and their means are over the atoms. The mean bond length averages each kind of bond's median. The formation energy is from the elements' crystals and molecules, with no correction. The electrons' responses are plain r²SCAN's. The spectrum is of independent electrons on a finer mesh, with the empty bands raised by HSE06's shift. Tauc's line is fitted where α is 100,000 to 400,000 per cm. The index is at 1550 nm, from that spectrum alone. The index leaves out the defects' absorption, below the Tauc gap or under 0.25 eV in r²SCAN. A nearly gapless cell's index can be a fifth from the others'.", "check_against_measurements": {"summary": "Against measurements on chalcogenide films and glasses, this method's mean error, and its root-mean-square error in a change, were: density 3% low and 4% (32 cases, and 1 with no value); Young's modulus 14% low and 20% (32 cases); index 7% high and 11% (18 cases); dielectric constant κ 4% high and 24% (8 cases, and 2 with no value); Tauc gap 22% low and 29% (27 cases). Over amorphous materials of all sorts, they were 1% high and 2% for 50 bond lengths, and 1% high and 13% for 53 coordination numbers. Between like materials the Tauc gap did no better than predicting no change. There were too few cases to judge dielectric constant κ. No formation energy or thermal conductivity was compared.", "properties": {"density": {"bar": "met", "least_change_taken_as_resolved": "10%"}, "Young's modulus": {"bar": "missed, with an error in a change of 20%, against a bar of 13% and 44% for predicting no change", "least_change_taken_as_resolved": "22%"}, "refractive index": {"bar": "missed, with an error in a change of 11%, against a bar of 3.5% and 22% for predicting no change", "least_change_taken_as_resolved": "13%"}, "mean bond length": {"bar": "missed, with an error in a change of 2.7% among films, against a bar of 2% and 22% for predicting no change", "least_change_taken_as_resolved": "4%"}, "mean coordination number": {"bar": "missed, with an error in a change of 13% (15% among films), against a bar of 10% and 69% for predicting no change", "least_change_taken_as_resolved": "17%"}}, "failed": {"Tauc gap, between like materials": "an error in a change of 29%, against a bar of 9% and 24% for predicting no change"}}, "atoms_in_the_cell": {"As": 28, "Se": 32, "Si": 37}, "density_g_per_cm3": 3.423, "youngs_modulus_gpa": 22.909, "mean_coordination": 3.052, "mean_bond_length_angstrom": 2.352, "formation_energy_ev_per_atom": -0.14, "bulk_modulus_gpa": 13.758, "shear_modulus_gpa": 9.37, "failures": [], "structure_from_the_learned_potential": {"cubic_cell_side_angstrom": 13.855, "positions_angstrom": {"As": [[1.765, 9.078, 1.267], [3.154, 8.518, 4.901], [10.667, 12.918, 1.95], [3.857, 12.969, 5.175], [10.604, 9.327, 7.888], [4.295, 0.142, 1.182], [1.768, 2.994, 0.544], [0.43, 8.255, 3.208], [4.526, 3.487, 8.816], [9.46, 13.297, 8.319], [12.551, 10.845, 11.624], [6.344, 1.614, 12.149], [2.219, 11.953, 3.651], [10.465, 11.586, 6.848], [11.969, 4.031, 2.921], [1.868, 13.446, 1.605], [13.062, 0.685, 12.812], [5.055, 9.734, 6.378], [0.091, 11.914, 4.881], [2.759, 0.966, 11.269], [11.345, 10.125, 13.6], [3.204, 5.432, 9.742], [2.298, 5.113, 4.004], [11.435, 0.217, 4.002], [12.352, 7.354, 1.969], [3.239, 4.496, 12.049], [8.12, 8.6, 5.458], [6.641, 11.235, 7.909]], "Se": [[5.143, 8.78, 10.179], [8.639, 3.993, 3.395], [10.849, 9.94, 3.904], [6.142, 6.554, 3.485], [4.781, 7.578, 13.653], [5.545, 2.949, 4.67], [9.39, 5.951, 0.312], [5.826, 6.355, 7.485], [10.569, 3.09, 6.341], [3.1, 12.045, 8.985], [10.814, 7.187, 10.757], [5.727, 3.779, 0.86], [9.084, 5.77, 8.158], [13.739, 11.334, 8.505], [10.743, 2.434, 10.108], [0.98, 11.376, 12.181], [6.82, 5.578, 11.213], [2.731, 2.087, 7.913], [11.422, 6.532, 5.127], [1.781, 1.766, 4.485], [12.73, 4.604, 12.998], [0.453, 7.869, 12.091], [5.332, 12.016, 11.923], [7.595, 12.264, 4.549], [5.841, 0.56, 8.634], [8.552, 10.152, 10.821], [12.861, 4.938, 8.213], [0.518, 8.312, 6.9], [9.641, 2.287, 0.118], [13.109, 0.936, 7.99], [5.295, 10.51, 2.449], [9.628, 13.115, 12.249]], "Si": [[12.898, 9.226, 8.4], [3.049, 7.051, 1.267], [4.515, 0.16, 12.663], [8.254, 10.89, 6.262], [10.011, 4.059, 1.525], [5.173, 5.544, 12.79], [8.534, 12.4, 10.314], [11.375, 0.331, 9.37], [1.674, 5.122, 1.662], [10.458, 8.517, 5.67], [3.299, 11.304, 6.825], [10.945, 5.262, 6.946], [13.048, 10.302, 3.358], [6.438, 4.364, 3.092], [13.229, 5.253, 1.329], [3.631, 0.379, 9.147], [3.857, 6.816, 3.445], [0.904, 1.668, 2.372], [3.192, 9.84, 2.998], [11.272, 6.362, 12.873], [5.519, 11.315, 4.604], [0.197, 12.66, 0.036], [12.431, 1.735, 2.559], [7.766, 7.614, 7.606], [12.48, 11.487, 1.368], [5.277, 6.566, 9.681], [7.149, 9.345, 9.155], [3.84, 2.473, 1.483], [6.517, 13.56, 10.665], [4.424, 2.66, 11.072], [12.709, 8.467, 10.614], [12.551, 8.101, 13.661], [3.483, 3.104, 3.704], [11.727, 13.156, 11.426], [11.901, 2.868, 8.185], [1.043, 10.544, 6.64], [11.417, 0.949, 0.67]]}}, "structure_relaxed_by_dft": {"cubic_cell_side_angstrom": 14.006, "positions_angstrom": {"As": [[1.884, 9.359, 1.424], [3.255, 8.562, 4.995], [10.752, 13.134, 1.992], [4.0, 13.028, 5.649], [10.792, 9.453, 8.006], [4.229, 0.206, 1.11], [1.822, 3.156, 0.445], [0.425, 8.522, 3.26], [4.469, 3.334, 8.819], [9.517, 13.376, 8.365], [12.529, 11.024, 11.756], [6.39, 1.624, 12.13], [2.427, 12.281, 3.882], [10.602, 11.696, 6.934], [12.134, 4.077, 2.93], [1.81, 13.515, 1.386], [12.885, 0.773, 12.803], [5.088, 9.634, 6.393], [0.244, 12.018, 5.032], [2.774, 0.866, 11.405], [11.496, 10.324, 13.856], [3.267, 5.408, 9.741], [2.424, 5.113, 3.99], [11.773, 0.274, 3.947], [12.561, 7.53, 2.034], [3.257, 4.484, 12.047], [8.27, 8.685, 5.59], [6.814, 11.294, 8.175]], "Se": [[5.182, 8.711, 10.186], [8.78, 4.16, 3.375], [11.033, 10.099, 3.991], [6.231, 6.627, 3.455], [4.716, 7.578, 13.766], [5.672, 2.948, 4.463], [9.596, 6.097, 0.375], [6.046, 6.19, 7.585], [10.637, 3.199, 6.354], [3.19, 11.961, 9.271], [10.98, 7.343, 10.993], [5.859, 3.828, 0.712], [9.432, 6.057, 8.429], [13.933, 11.463, 8.591], [10.625, 2.398, 10.12], [0.792, 11.644, 12.227], [6.841, 5.602, 11.385], [2.651, 1.89, 8.021], [11.565, 6.648, 5.213], [1.916, 1.726, 4.314], [12.933, 4.785, 13.222], [0.453, 8.104, 12.298], [5.445, 12.162, 12.114], [7.7, 12.328, 4.745], [5.78, 0.431, 8.673], [8.601, 10.142, 10.97], [12.897, 4.91, 8.373], [0.579, 8.349, 7.149], [9.728, 2.408, 0.125], [13.1, 0.946, 8.112], [5.353, 10.722, 2.654], [9.484, 13.138, 12.259]], "Si": [[13.096, 9.369, 8.551], [3.045, 7.229, 1.34], [4.6, 0.175, 12.773], [8.371, 10.96, 6.449], [10.181, 4.155, 1.526], [5.156, 5.522, 12.938], [8.406, 12.315, 10.165], [11.353, 0.301, 9.461], [1.715, 5.224, 1.677], [10.64, 8.659, 5.769], [3.408, 11.251, 7.082], [11.074, 5.343, 7.012], [13.238, 10.603, 3.395], [6.567, 4.449, 2.97], [13.403, 5.391, 1.424], [3.593, 0.187, 9.275], [3.945, 6.871, 3.479], [0.994, 1.633, 2.173], [3.23, 10.135, 3.245], [11.471, 6.541, 13.098], [5.59, 11.428, 4.835], [0.078, 13.051, 13.866], [12.673, 1.811, 2.463], [7.886, 7.61, 7.698], [12.642, 11.814, 1.373], [5.376, 6.491, 9.75], [7.244, 9.303, 9.294], [3.884, 2.547, 1.32], [6.561, 13.658, 10.719], [4.399, 2.575, 11.113], [12.84, 8.677, 10.805], [12.721, 8.308, 13.885], [3.572, 3.113, 3.559], [11.588, 13.286, 11.535], [11.87, 2.87, 8.26], [1.122, 10.585, 6.768], [11.46, 1.001, 0.677]]}}, "run_times": ["melt and quench on a learned NEP in LAMMPS, and an anneal on PET-MAD-S 1.6, 6 runs (97 to 103 atoms): 1,084 to 1,429 s each on 4 vCPUs (AMD EPYC).", "r²SCAN+rVV10 relaxation in VASP, 6 runs (97 to 103 atoms): 303 to 895 s each on 16 vCPUs (AMD EPYC, Intel Xeon).", "r²SCAN response to a field in VASP, 4 runs (97 to 103 atoms): 875 to 1,511 s each on 16 vCPUs (AMD EPYC, Intel Xeon).", "r²SCAN+rVV10 force constants in VASP, 4 runs (97 to 103 atoms): 335 to 546 s each on 16 vCPUs (AMD EPYC, Intel Xeon).", "r²SCAN+rVV10 elastic constants in VASP, 6 runs (97 to 103 atoms): 577 to 942 s each on 16 vCPUs (AMD EPYC, Intel Xeon).", "HSE06 levels in VASP, 4 runs (97 to 103 atoms): 111 to 134 s each on 16 vCPUs (AMD EPYC, Intel Xeon).", "r²SCAN optical spectrum in VASP, 4 runs (97 to 103 atoms): 290 to 463 s each on 16 vCPUs (AMD EPYC, Intel Xeon)."]}